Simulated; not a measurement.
{"material": "ScAs on AlGaN₂(10-10)", "family": "contacts to nitride semiconductors", "design": {"semiconductor": "AlGaN2", "face": "(10-10)", "contact": "ScAs"}, "name": "ScAs on AlGaN₂(10-10)", "semiconductor": "AlGaN2", "semiconductor_face": "(10-10)", "contact": "ScAs", "contact_structure": "rock salt", "contact_space_group": "Fm-3m", "spin": "none, so any magnetic order is left out", "terminating_element": null, "segregated_element": null, "method": "Periodic cells of alternating semiconductor and contact, each with two interfaces and its own orientation of the contact, which takes the strain. The learned potential PET-MAD chose each cell's endings and arrangement. Our DFT code then relaxed all but the semiconductor's middle in r²SCAN (PAW, 480 eV). A barrier joins r²SCAN's Fermi level to the bulk's HSE06 band edges through the electrostatic potential in that middle, with spin–orbit coupling in the valence edge. It is the named face's, and the interface energy is the mean of that face's and the opposite one's. The interface energy is against the bulk semiconductor and the strained contact, whose strain energy is the learned potential's, at the chemical potentials given, which are in the middle of any range that is left free, and against the pure element for any added atoms. That with no reservoir has each cell at the potentials that favour it least, of those that the two crystals allow with the difference between the two mixed elements held as given. A relaxation has settled once its forces are under 0.12 eV/Å and the next step promises under 0.03 eV, or once they are under 0.35 eV/Å and two steps have gained under 0.03 eV.", "check_against_measurements": {"summary": "This method failed its comparison with measurements on such contacts. Against published electron barriers of 13 contacts on GaN and AlN, it was 1.16 eV off (root mean square), though studies of n-type and p-type layers differ by more than that among themselves. Within one study, the difference between two contacts was 1.00 eV off, which is worse than the 0.42 eV of predicting none. AlGaN₂, BN, most compounds and interface energies are unchecked. That comparison came before the search was made to favour stoichiometric faces, and a rerun of most of its cases was still worse than predicting none. The calculated gaps of GaN and AlN are 3.15 and 5.61 eV, against a measured 3.43 (Liu et al., MRS Proceedings) and 6.02 (Physical Review B 82, 075208, 2010). So these values are this method's, and aren't known to be a real contact's.", "properties": {}}, "notes": ["this face is nonpolar, but the ordered crystal's two sides differ, so the barrier is one side's, and is rough, as the potential's slope in the semiconductor's middle is followed in a straight line to the face", "arsenic's chemical potential is against its layers as r²SCAN relaxed them, which lie much further apart than in grey arsenic", "every interface is clean and at 0 K; the search lets the outer 3 to 4 Å of each crystal mix, which for a reactive metal can take up most or all of the contact, as that may be only 11 Å thick", "the search is short and can miss the lowest arrangement, and the barriers have no image lowering or band bending", "the k-mesh is shifted to leave out the zone's centre, so states at a band's very edge aren't sampled; a negative barrier means that the Fermi level lies in the band, and its size is rough", "VASP supplied the band edges' small steps from the k-mesh to the true extrema, and the spin–orbit shift", "the two mixed elements' chemical potentials differ as the energies of formation of AlN and GaN do, or as nearly as the contact allows", "in choosing the cells, any more or less N than a stoichiometric face has was priced at whichever end of the semiconductor's range of chemical potentials favours it least", "AlGaN₂ is an ordered crystal, which stands for the alloy with equal parts"], "caution": "Some of these results are doubtful; see the notes after them.", "electron_barrier_eV": 2.08, "hole_barrier_eV": 2.11, "hse06_band_gap_eV": 4.18, "interface_energy_J_per_m2": 0.84, "interface_energy_with_no_reservoir_J_per_m2": 2.09, "values_are": "means over the cells", "cells_without_a_result": 0, "barrier_standard_error_eV": 0.27, "barrier_standard_error_is": "from the 0.27 eV by which such a contact's cells usually scatter", "chemical_potentials_against_the_elements_eV": {"Al": -2.6, "Ga": -0.65, "N": -0.65, "Sc": -1.61, "As": -1.61}, "cells": [{"contact_face": "(111)", "contact_strains_percent": [5.3, -6.2], "area_angstrom2": 64.1, "formula": "Al36As20Ga38N77Sc25", "electron_barrier_eV": 2.08, "hole_barrier_eV": 2.11, "interface_energy_J_per_m2": 0.84, "rough_electron_barrier_at_the_opposite_face_eV": 1.95, "k_mesh": [4, 4, 1], "largest_force_eV_per_angstrom": 0.086, "relaxation_settled": true, "thickest_mixed_layer_angstrom": 2.0, "contact_atoms": 45, "contact_atoms_over_3.6_angstrom_from_the_semiconductors": 25, "structure_from_the_learned_potential": {"lattice_angstrom": [[-6.291, 0.0, 0.0], [-3.145, -10.195, 0.0], [-0.036, -1.665, 40.448]], "species": ["Sc", "Sc", "Sc", "Sc", "Sc", "As", "As", "As", "As", "As", "Sc", "Sc", "Sc", "Sc", "Sc", "N", "N", "N", "Ga", "N", "Ga", "N", "Ga", "Ga", "N", "Al", "Al", "N", "Al", "Al", "N", "N", "N", "N", "Ga", "N", "N", "Ga", "Ga", "Ga", "Al", "Al", "N", "Al", "Al", "N", "N", "N", "N", "N", "N", "N", "Ga", "Ga", "Ga", "Ga", "Al", "N", "Al", "N", "Al", "N", "Al", "N", "Ga", "N", "Ga", "N", "Ga", "N", "Ga", "N", "Al", "N", "Al", "N", "Al", "N", "Al", "N", "Ga", "N", "Ga", "N", "Ga", "N", "Ga", "N", "Al", "N", "Al", "N", "Al", "N", "Al", "N", "Ga", "N", "Ga", "N", "Ga", "N", "Ga", "N", "Al", "N", "Al", "N", "Al", "N", "Al", "N", "Ga", "N", "Ga", "N", "Ga", "N", "Ga", "N", "Al", "N", "Al", "N", "Al", "N", "Al", "N", "Ga", "N", "Ga", "N", "Ga", "N", "Ga", "N", "Al", "Al", "Al", "Al", "N", "N", "N", "N", "N", "N", "Ga", "Ga", "N", "N", "Ga", "Ga", "Al", "Al", "N", "N", "N", "Al", "Al", "N", "Ga", "N", "N", "N", "N", "Sc", "Sc", "Sc", "Sc", "Sc", "Ga", "As", "As", "As", "As", "As", "Sc", "Sc", "Sc", "Sc", "Sc", "As", "As", "As", "As", "As", "Sc", "Sc", "Sc", "Sc", "Sc", "As", "As", "As", "As", "As"], "cartesian_positions_angstrom": [[-5.673, -2.603, -18.193], [-2.594, -0.479, -17.975], [-2.623, -4.712, -17.919], [-8.794, -8.616, -17.836], [-5.662, -6.821, -17.792], [-0.286, -0.508, -16.583], [-6.644, -4.702, -16.548], [-3.738, -2.58, -16.449], [-6.675, -8.767, -16.251], [-3.593, -6.732, -15.867], [-1.375, -2.547, -15.601], [-4.678, -4.518, -14.559], [-4.735, -0.207, -14.433], [-4.766, -9.923, -14.328], [-7.83, -5.409, -14.231], [-1.568, -1.765, -13.816], [-3.084, -4.463, -13.208], [-6.264, -4.515, -13.185], [-2.882, -7.671, -13.26], [-3.097, -9.559, -13.188], [-6.689, -7.771, -13.13], [-6.388, -9.646, -13.097], [-6.179, -2.523, -13.079], [-3.193, -2.51, -13.074], [-3.164, -6.982, -11.452], [-3.146, -5.076, -11.398], [-6.271, -5.099, -11.382], [-6.289, -7.005, -11.404], [-6.289, 0.02, -11.355], [-3.157, -0.01, -11.301], [-6.271, -1.876, -11.286], [-3.16, -1.896, -11.264], [-1.565, -4.536, -10.464], [-4.71, -4.53, -10.459], [-4.716, -7.665, -10.484], [-4.715, -9.617, -10.446], [-7.88, -9.603, -10.422], [-1.564, -2.57, -10.413], [-7.883, -7.647, -10.43], [-4.72, -2.568, -10.374], [-4.713, -5.1, -8.633], [-7.862, -5.089, -8.631], [-4.716, -6.994, -8.666], [-1.569, 0.004, -8.617], [-4.725, 0.008, -8.602], [-7.871, -6.982, -8.639], [-1.569, -1.892, -8.611], [-4.72, -1.887, -8.588], [-6.287, -4.523, -7.727], [-3.145, -4.52, -7.726], [-6.29, -9.612, -7.719], [-3.15, -9.61, -7.711], [-6.288, -7.65, -7.728], [-3.153, -7.65, -7.72], [-3.142, -2.554, -7.7], [-6.292, -2.558, -7.696], [-3.145, -5.089, -5.899], [-3.147, -6.983, -5.911], [-6.29, -5.091, -5.9], [-6.29, -6.985, -5.916], [-3.146, -10.185, -5.892], [-6.292, -1.884, -5.895], [-6.29, -10.184, -5.895], [-3.144, -1.884, -5.897], [-4.718, -7.645, -4.994], [-4.718, -9.611, -4.994], [-7.864, -7.645, -4.994], [-7.864, -9.611, -4.994], [-1.573, -2.548, -4.994], [-1.573, -4.514, -4.994], [-4.718, -2.548, -4.994], [-4.718, -4.514, -4.994], [-1.573, -5.086, -3.178], [-7.864, -6.978, -3.178], [-4.718, -5.086, -3.178], [-4.718, -6.978, -3.178], [-7.864, -10.184, -3.178], [-4.718, -1.881, -3.178], [-4.718, -10.184, -3.178], [-1.573, -1.881, -3.178], [-3.145, -7.645, -2.27], [-3.145, -9.611, -2.27], [-6.291, -7.645, -2.27], [-6.291, -9.611, -2.27], [-6.291, -2.548, -2.27], [-6.291, -4.514, -2.27], [-3.145, -2.548, -2.27], [-3.145, -4.514, -2.27], [-6.291, -5.086, -0.454], [-6.291, -6.978, -0.454], [-3.145, -5.086, -0.454], [-3.145, -6.978, -0.454], [-6.291, -10.184, -0.454], [-3.145, -1.881, -0.454], [-3.145, -10.184, -0.454], [-6.291, -1.881, -0.454], [-7.864, -7.645, 0.454], [-7.864, -9.611, 0.454], [-4.718, -7.645, 0.454], [-4.718, -9.611, 0.454], [-4.718, -2.548, 0.454], [-4.718, -4.514, 0.454], [-1.573, -2.548, 0.454], [-1.573, -4.514, 0.454], [-4.718, -5.086, 2.27], [-4.718, -6.978, 2.27], [-1.573, -5.086, 2.27], [-7.864, -6.978, 2.27], [-4.718, -10.184, 2.27], [-1.573, -1.881, 2.27], [-7.864, -10.184, 2.27], [-4.718, -1.881, 2.27], [-6.291, -7.645, 3.178], [-6.291, -9.611, 3.178], [-3.145, -7.645, 3.178], [-3.145, -9.611, 3.178], [-3.145, -2.548, 3.178], [-3.145, -4.514, 3.178], [-6.291, -2.548, 3.178], [-6.291, -4.514, 3.178], [-3.145, -5.086, 4.994], [-3.145, -6.978, 4.994], [-6.291, -5.086, 4.994], [-6.291, -6.978, 4.994], [-3.145, -10.184, 4.994], [-6.291, -1.881, 4.994], [-6.291, -10.184, 4.994], [-3.145, -1.881, 4.994], [-4.717, -7.638, 5.912], [-4.725, -9.602, 5.9], [-7.865, -7.64, 5.911], [-7.858, -9.604, 5.9], [-1.573, -2.545, 5.886], [-1.579, -4.51, 5.898], [-4.717, -2.549, 5.887], [-4.712, -4.513, 5.903], [-7.878, -5.091, 7.7], [-4.704, 0.022, 7.704], [-1.589, 0.029, 7.706], [-4.697, -5.091, 7.713], [-4.718, -1.88, 7.699], [-1.574, -1.87, 7.701], [-4.717, -6.982, 7.751], [-7.864, -6.982, 7.75], [-6.295, -4.514, 8.555], [-3.146, -9.568, 8.56], [-6.296, -2.554, 8.577], [-3.14, -2.548, 8.59], [-3.133, -4.518, 8.665], [-6.293, -9.613, 8.669], [-6.291, -7.661, 8.666], [-3.143, -7.6, 8.695], [-6.283, 0.035, 10.303], [-6.306, -5.134, 10.308], [-3.183, -1.856, 10.387], [-6.274, -1.861, 10.39], [-6.286, -7.024, 10.515], [-3.178, 0.047, 10.534], [-3.114, -5.061, 10.542], [-3.162, -6.955, 10.566], [-4.716, -2.585, 11.209], [-4.798, -4.548, 11.275], [-7.964, -9.571, 11.386], [-1.446, -4.509, 11.4], [-4.631, -9.795, 11.414], [-1.603, -2.384, 11.541], [-4.711, -7.71, 11.691], [-7.854, -7.463, 11.731], [-6.086, -4.512, 12.991], [-6.05, 0.03, 13.01], [-4.362, -2.207, 13.586], [-0.701, -2.234, 14.338], [-6.949, -6.506, 14.357], [-3.779, -8.185, 14.38], [-3.834, -4.276, 14.64], [-3.821, -0.174, 14.662], [-4.867, -6.321, 16.028], [-8.001, -8.34, 16.053], [-1.67, -4.304, 16.046], [-1.66, -0.176, 16.072], [-4.888, -2.241, 16.316], [-5.889, -4.309, 17.735], [-2.658, -2.23, 17.696], [-5.869, -0.17, 17.754], [-5.838, -8.356, 17.677], [-2.705, -6.314, 17.659], [-3.704, -8.347, 19.311], [-6.874, -6.345, 19.287], [-3.698, -4.294, 19.257], [-6.878, -2.236, 19.332], [-3.692, -0.168, 19.314], [-4.729, -6.375, 20.878], [-1.638, -4.3, 20.884], [-4.706, -2.189, 20.838], [-1.543, -0.166, 20.933], [-7.849, -8.344, 20.961]]}, "structure_relaxed_in_r2scan": {"lattice_angstrom": [[-6.291, 0.0, 0.0], [-3.145, -10.195, 0.0], [0.105, -1.608, 40.654]], "species": ["Sc", "Sc", "Sc", "Sc", "Sc", "As", "As", "As", "As", "As", "Sc", "Sc", "Sc", "Sc", "Sc", "N", "N", "N", "Ga", "N", "Ga", "N", "Ga", "Ga", "N", "Al", "Al", "N", "Al", "Al", "N", "N", "N", "N", "Ga", "N", "N", "Ga", "Ga", "Ga", "Al", "Al", "N", "Al", "Al", "N", "N", "N", "N", "N", "N", "N", "Ga", "Ga", "Ga", "Ga", "Al", "N", "Al", "N", "Al", "N", "Al", "N", "Ga", "N", "Ga", "N", "Ga", "N", "Ga", "N", "Al", "N", "Al", "N", "Al", "N", "Al", "N", "Ga", "N", "Ga", "N", "Ga", "N", "Ga", "N", "Al", "N", "Al", "N", "Al", "N", "Al", "N", "Ga", "N", "Ga", "N", "Ga", "N", "Ga", "N", "Al", "N", "Al", "N", "Al", "N", "Al", "N", "Ga", "N", "Ga", "N", "Ga", "N", "Ga", "N", "Al", "N", "Al", "N", "Al", "N", "Al", "N", "Ga", "N", "Ga", "N", "Ga", "N", "Ga", "N", "Al", "Al", "Al", "Al", "N", "N", "N", "N", "N", "N", "Ga", "Ga", "N", "N", "Ga", "Ga", "Al", "Al", "N", "N", "N", "Al", "Al", "N", "Ga", "N", "N", "N", "N", "Sc", "Sc", "Sc", "Sc", "Sc", "Ga", "As", "As", "As", "As", "As", "Sc", "Sc", "Sc", "Sc", "Sc", "As", "As", "As", "As", "As", "Sc", "Sc", "Sc", "Sc", "Sc", "As", "As", "As", "As", "As"], "cartesian_positions_angstrom": [[-5.747, -2.674, -18.305], [-2.647, -0.569, -18.135], [-2.607, -4.523, -18.286], [-8.832, -8.916, -18.276], [-5.91, -6.897, -18.007], [-0.365, -0.542, -16.693], [-6.789, -4.792, -16.612], [-3.779, -2.718, -16.576], [-6.857, -8.86, -16.521], [-4.444, -7.092, -14.95], [-1.421, -2.563, -15.671], [-4.76, -4.481, -14.488], [-4.688, -0.103, -14.418], [-4.702, -9.857, -14.336], [-7.88, -5.364, -14.171], [-1.604, -1.77, -13.882], [-3.145, -4.423, -13.176], [-6.34, -4.447, -13.152], [-2.822, -7.709, -13.206], [-3.028, -9.634, -13.141], [-6.445, -7.648, -13.247], [-6.349, -9.603, -13.131], [-6.221, -2.449, -13.08], [-3.18, -2.482, -13.061], [-3.101, -6.971, -11.413], [-3.146, -5.069, -11.376], [-6.274, -5.072, -11.362], [-6.249, -6.97, -11.401], [-6.26, 0.024, -11.33], [-3.136, 0.036, -11.332], [-6.277, -1.866, -11.27], [-3.153, -1.856, -11.264], [-1.568, -4.511, -10.444], [-4.706, -4.507, -10.441], [-4.683, -7.641, -10.492], [-4.696, -9.594, -10.44], [-7.845, -9.584, -10.412], [-1.567, -2.553, -10.409], [-7.825, -7.627, -10.449], [-4.712, -2.548, -10.381], [-4.708, -5.092, -8.627], [-7.857, -5.084, -8.627], [-4.699, -6.984, -8.657], [-1.561, 0.018, -8.621], [-4.707, 0.02, -8.608], [-7.848, -6.976, -8.636], [-1.566, -1.879, -8.604], [-4.713, -1.876, -8.586], [-6.282, -4.512, -7.719], [-3.138, -4.511, -7.717], [-6.277, -9.603, -7.712], [-3.137, -9.603, -7.711], [-6.272, -7.644, -7.728], [-3.134, -7.644, -7.726], [-3.137, -2.548, -7.699], [-6.288, -2.549, -7.699], [-3.144, -5.089, -5.9], [-3.144, -6.983, -5.909], [-6.289, -5.089, -5.901], [-6.288, -6.983, -5.91], [-3.145, -10.183, -5.897], [-6.291, -1.882, -5.893], [-6.288, -10.182, -5.898], [-3.144, -1.882, -5.893], [-4.718, -7.645, -4.994], [-4.718, -9.611, -4.994], [-7.864, -7.645, -4.994], [-7.864, -9.611, -4.994], [-1.573, -2.548, -4.994], [-1.573, -4.514, -4.994], [-4.718, -2.548, -4.994], [-4.718, -4.514, -4.994], [-1.573, -5.086, -3.178], [-7.864, -6.978, -3.178], [-4.718, -5.086, -3.178], [-4.718, -6.978, -3.178], [-7.864, -10.184, -3.178], [-4.718, -1.881, -3.178], [-4.718, -10.184, -3.178], [-1.573, -1.881, -3.178], [-3.145, -7.645, -2.27], [-3.145, -9.611, -2.27], [-6.291, -7.645, -2.27], [-6.291, -9.611, -2.27], [-6.291, -2.548, -2.27], [-6.291, -4.514, -2.27], [-3.145, -2.548, -2.27], [-3.145, -4.514, -2.27], [-6.291, -5.086, -0.454], [-6.291, -6.978, -0.454], [-3.145, -5.086, -0.454], [-3.145, -6.978, -0.454], [-6.291, -10.184, -0.454], [-3.145, -1.881, -0.454], [-3.145, -10.184, -0.454], [-6.291, -1.881, -0.454], [-7.864, -7.645, 0.454], [-7.864, -9.611, 0.454], [-4.718, -7.645, 0.454], [-4.718, -9.611, 0.454], [-4.718, -2.548, 0.454], [-4.718, -4.514, 0.454], [-1.573, -2.548, 0.454], [-1.573, -4.514, 0.454], [-4.718, -5.086, 2.27], [-4.718, -6.978, 2.27], [-1.573, -5.086, 2.27], [-7.864, -6.978, 2.27], [-4.718, -10.184, 2.27], [-1.573, -1.881, 2.27], [-7.864, -10.184, 2.27], [-4.718, -1.881, 2.27], [-6.291, -7.645, 3.178], [-6.291, -9.611, 3.178], [-3.145, -7.645, 3.178], [-3.145, -9.611, 3.178], [-3.145, -2.548, 3.178], [-3.145, -4.514, 3.178], [-6.291, -2.548, 3.178], [-6.291, -4.514, 3.178], [-3.145, -5.086, 4.994], [-3.145, -6.978, 4.994], [-6.291, -5.086, 4.994], [-6.291, -6.978, 4.994], [-3.145, -10.184, 4.994], [-6.291, -1.881, 4.994], [-6.291, -10.184, 4.994], [-3.145, -1.881, 4.994], [-4.717, -7.638, 5.918], [-4.724, -9.601, 5.894], [-7.865, -7.641, 5.918], [-7.859, -9.602, 5.894], [-1.573, -2.546, 5.891], [-1.578, -4.508, 5.893], [-4.718, -2.549, 5.892], [-4.712, -4.512, 5.898], [-7.88, -5.089, 7.701], [-4.708, 0.022, 7.703], [-1.591, 0.029, 7.706], [-4.702, -5.09, 7.714], [-4.721, -1.879, 7.698], [-1.572, -1.869, 7.7], [-4.72, -6.98, 7.751], [-7.867, -6.98, 7.751], [-6.297, -4.509, 8.549], [-3.148, -9.566, 8.551], [-6.298, -2.553, 8.591], [-3.14, -2.549, 8.59], [-3.137, -4.514, 8.649], [-6.298, -9.608, 8.65], [-6.295, -7.661, 8.672], [-3.148, -7.604, 8.702], [-6.29, 0.045, 10.299], [-6.312, -5.129, 10.308], [-3.185, -1.848, 10.373], [-6.279, -1.848, 10.396], [-6.295, -7.021, 10.509], [-3.185, 0.057, 10.515], [-3.123, -5.054, 10.526], [-3.173, -6.954, 10.565], [-4.715, -2.584, 11.212], [-4.8, -4.544, 11.256], [-7.963, -9.555, 11.358], [-1.458, -4.479, 11.367], [-4.643, -9.755, 11.373], [-1.62, -2.377, 11.546], [-4.725, -7.699, 11.708], [-7.865, -7.46, 11.727], [-6.085, -4.498, 12.991], [-6.022, 0.026, 12.997], [-4.329, -2.218, 13.571], [-0.692, -2.237, 14.319], [-6.956, -6.48, 14.353], [-3.798, -8.242, 14.394], [-3.826, -4.304, 14.619], [-3.792, -0.163, 14.621], [-4.842, -6.341, 16.008], [-7.983, -8.356, 16.042], [-1.66, -4.339, 16.059], [-1.644, -0.16, 16.081], [-4.846, -2.243, 16.282], [-5.848, -4.308, 17.734], [-2.629, -2.243, 17.69], [-5.828, -0.177, 17.748], [-5.816, -8.36, 17.687], [-2.672, -6.338, 17.663], [-3.685, -8.358, 19.315], [-6.818, -6.339, 19.254], [-3.666, -4.312, 19.243], [-6.814, -2.224, 19.282], [-3.65, -0.183, 19.276], [-4.691, -6.386, 20.925], [-1.538, -4.248, 20.841], [-4.637, -2.264, 20.825], [-1.53, -0.176, 20.938], [-7.849, -8.342, 20.98]]}}], "notes_on_the_results": {"notes": ["in its cell the two crystals have mixed, so the interface isn't abrupt: the barrier there is that of the mixed layer found, and not of the contact's own crystal and face, and the interface energy includes the heat of that reaction, as far as this thin cell and short search let it go", "the search could add or remove atoms at the chemical potentials given, as if from a reservoir, and the interface energy includes what that gained; had the two crystals been their only source, with pure elements left over or the alloy's proportions shifted, the same cells would give 2.09 J/m², or less if those elements reacted in turn"]}, "run_times": ["structure search with the learned potential PET-MAD (196 atoms): 891 s on 16 vCPUs (AMD EPYC).", "r²SCAN relaxation in our DFT code (196 atoms): 345 s on 16 vCPUs (AMD EPYC).", "r²SCAN single point in our DFT code (196 atoms): 1,062 s on 16 vCPUs (AMD EPYC)."]}